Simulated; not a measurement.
{"formula": "Ca2SnO4", "space_group": "Imma", "property": "point defect", "of": {"defect": "interstitial Sn"}, "method": {"name": "r²SCAN supercell at one k-point, searched from several starting structures in PBEsol, corrected for its size, and set against HSE06's band edges", "program": "VASP 6.6.1, with our DFT code for the band edges and the permittivity, and pydefect 0.10.1 for the correction"}, "notes": ["Charges from +4 to 0 were calculated, in a supercell of 70 atoms whose images lie 9.5 Å apart. There, at one mean-value k-point, away from Γ, VASP relaxed 19 defect structures with PBEsol, and then, with r²SCAN, the best at each charge that the defect held. A relaxation stops, often at its first step in the second functional, once it is predicted to gain under 4 meV more in the first or 8 meV in the second, and that gain is counted. One that runs out of steps may have up to 50 meV left. The size correction (after Kumagai and Oba) uses a static permittivity of 8.2 to 10.6 by axis.", "Only its likeliest places were calculated, so a lower one may have been missed. Only the nearest neighbours are listed, so longer bonds may be left out.", "The remaining notes are on the crystal's structure and ground state.", "The gap in r²SCAN is typically 20 to 30% too narrow, by our tests."], "caution": "Some of these results are doubtful; see the notes after them.", "values": {"stable_charges": null, "transition_levels": null, "formation_energy_with_fermi_level_at_valence_band_top_eV": null, "formation_energy_with_fermi_level_in_mid_gap_eV": null}, "structure": {"cell": {"a": 6.474, "b": 6.645, "c": 9.523}, "sites": [["Ca", "4a", 0, 0, 0], ["Ca", "4e", 0, 0.25, 0.6114], ["Sn", "4c", 0.25, 0.25, 0.25], ["O", "8h", 0, 0.0373, 0.2486], ["O", "8i", 0.24, 0.25, 0.0364]], "relaxed_in": "r²SCAN", "starting_structure": "a guess, made by putting other elements into another crystal's structure, and relaxing or resizing it with learned potentials"}, "ground_state": {"method": "r²SCAN", "program": "our DFT code", "energy_above_hull_meV_per_atom": 77, "magnetic_order": "none"}, "notes_on_the_results": {"notes": ["The band edges are HSE06's, by our DFT code, 3.7 eV apart. Aligned by the mean electrostatic potential, HSE06's valence-band top lies 0.78 eV below r²SCAN's, and its conduction-band bottom 0.26 eV above r²SCAN's, whose gap is 2.69 eV with the supercell's settings. These values leave out spin–orbit coupling, which hardly changes the ground state's gap. Unless it is said below, a deep level stays put while those edges move, so its depth changes by that edge's shift.", "The defect's levels aren't settled, since at a charge of +4, +2 and +1 the whole cell rearranged. Started from the same rearrangement, the perfect supercell gains nothing that matters in PBEsol, so the rearrangement is the defect's own, and reaches too far for this cell.", "The study goes on without counting those runs of the defect, so none of the numbers below is settled. That leaves no calculated state at a charge of +1, though one there may be stable. It may lie far lower, so any formation energy below may be far too high, and any charge beyond those that were calculated is a guess. As the Fermi level rises through the gap, the defect's charge goes from +4 to +3, then 0. (+4/+3) lies 2.22 eV above the valence-band top and 1.51 eV below the conduction-band bottom: its electron traps itself on a single Sn (one with 6 O neighbours). That comes from the closed shell's own orbital, counted from the band edge, which avoids the self-interaction that spreads such a carrier. This level moves with that edge, so HSE06's shift is no part of its depth. In our tests an electron that spreads this far over its neighbours came out up to 1 eV deeper than in HSE06, where that charge often wasn't stable. (+3/0) isn't settled: at a charge of +1, a state that holds its electron may be missing. The charge of 0 may not be stable at all, since the state at a charge of +1 may lie lower.", "At a charge of +4, it has 6 O at 2.08 to 2.16 Å, and 2 Ca atoms have moved 1.5 Å away from it. At a charge of 0, it has 3 O at 1.97 to 2.34 Å, and one Ca atom has moved 1.8 Å away from it. At a charge of +3 the defect has the trapped electron. 35% of its orbital is on one Sn, with 49% in all on six O nearby. The Sn's 6 bonds to O, of 2.08 to 2.16 Å, lengthen by between 0.12 and 0.17 Å.", "Formation energy, not settled: −0.45 eV with the Fermi level in mid-gap (−7.92 eV at the valence-band top and 4.06 eV at the conduction-band bottom), under the conditions of growth that favour the defect most, with a chemical potential, counted from the element at 0 K, of 0.00 eV for Sn, in equilibrium with elemental Sn. Under the conditions that favour it least, it costs 3.86 eV more. Where the energy is below zero, the defect would form until it had moved the Fermi level. These energies put the crystal 51 meV per atom above its competing phases of other formulas, so it is taken as level with them, which narrows the chemical potentials' range or fixes them.", "At a charge of +3 the defect can capture a hole from the valence-band top, which frees 2.22 eV. Its luminescence isn't settled, since its levels aren't, so these numbers are only for information. The atoms then move, by 2.1 amu^½ Å in mass-weighted distance, and give 1.29 eV to phonons, so the emission peaks at 0.93 eV. Of that relaxation, 0.40 eV is the correction for the cell's size, mostly for the ions' polarisation beyond it. The motion and its forces are only those within the cell. By the forces that set off that motion, the phonons' mean energy is 58 meV, and so the Huang–Rhys factor is 22. That makes the band 0.64 eV wide at half its height in the cold, and 0.72 eV at 300 K. The two states' parabolas cross 0.17 eV up, which is the classical barrier to capture without light. Any error in HSE06's gap passes into these energies.", "At a charge of +4, +2 and +1 at least one starting structure didn't settle, or rearranged the whole cell, and is left out. No run was made at a negative charge, since the search stops where PBEsol shows no level of the defect's own for more electrons, so such a state isn't ruled out.", "These further numbers aren't settled. States at a charge of +4, +2 and +1 aren't counted, since the whole cell rearranged. If they are counted, then by r²SCAN's own states, at +4, +3, +2, +1 and 0, without the trapped one, (+4/+2) lies 0.94 eV below the conduction-band bottom, (+2/0) lies 0.33 eV below the conduction-band bottom, (+2/+1) lies 0.05 eV inside the conduction band and the uncounted state at a charge of +1 misses being stable by 0.38 eV. The formation energy in mid-gap is then −0.88 eV, under the conditions of growth that favour the defect most.", "The remaining notes are on the crystal's structure and ground state.", "The crystal lies 77 meV per atom above another structure of this formula, a measured one (COD 1529022) in space group Pbam."], "on_the_method": {"known_error": "This sort of defect wasn't checked systematically, but donors' levels deeper than 0.1 eV were 0.4 eV from measured ones on average, and anion vacancies' 0.6 eV; formation energies were 0.5 eV off for Schottky and Frenkel pairs, nearly all in halides, and a like calculation of neutral oxygen vacancies was 0.8 eV off."}}, "run_times": {"this_property": ["Our DFT code, r²SCAN single point (14 atoms, 48 k-points): 10 s on 4 vCPUs (AMD EPYC).", "Our DFT code, HSE06 single point with band energies (14 atoms, 48 k-points, bands at 2 k-points): 51 s on 16 vCPUs (AMD EPYC).", "Our DFT code, r²SCAN single point with band energies (14 atoms, 5×5×5 k-mesh, bands at 4 k-points): 15 s on 4 vCPUs (AMD EPYC).", "Our DFT code, r²SCAN DFPT Γ-point phonons, permittivity and Born charges with their ground state (14 atoms, 48 k-points, further k-points of its own for the field's response): 21 s on 16 vCPUs (AMD EPYC).", "pydefect, finite-size charge corrections, 27 runs: 2 to 6 s each on 4 vCPUs (AMD EPYC), summing to 73 s.", "Its runs, timed or not, include those on the perfect crystal, and any on an element, but not those behind its hull of competing phases."]}}